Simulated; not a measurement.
{"formula": "Zr5FePb3", "space_group": "P6_3/mcm", "property": "Bader charges", "method": {"name": "r²SCAN, with Bader's analysis of the density", "program": "our DFT code", "known_error": "In our tests on over 100 crystals, our DFT code's and VASP's mean charges of an element differed by 0.01 e in the median, and by about 0.3 e at most, in perchlorates, where our DFT code's match a calculation with all the electrons."}, "notes": ["Sites are numbered by element in the order of the structure's list, and are given only where an element's atoms differ by 0.05 e or more.", "A Bader charge is not an oxidation state: in a salt it's usually smaller, and in an alloy it also counts how the atoms share the space.", "Our own script averages the atoms' charges, and gives any maximum of the density on a bond between two like atoms of a non-metal or metalloid to those atoms.", "Electrons between the atoms, as in an electride, count as an atom's unless the density has a maximum there.", "The values leave out spin–orbit coupling.", "The remaining notes are on the crystal's structure and ground state.", "r²SCAN puts the magnetic metals Cr, Fe and Co too low in energy beside many of their compounds, so one that has been made can seem unstable, most of all where that element is among its competing phases.", "r²SCAN can give a metal moments that are too large, or that the real one lacks, and can choose the wrong order."], "structure": {"cell": {"a": 8.783, "c": 5.917}, "sites": [["Zr", "4d", "1/3", "2/3", 0], ["Zr", "6g", 0.2528, 0, 0.25], ["Fe", "2b", 0, 0, 0], ["Pb", "6g", 0.6108, 0, 0.25]], "relaxed_in": "r²SCAN", "starting_structure": "a calculated one from the Open Quantum Materials Database"}, "values": {"mean_charges_e": {"Zr": 1.13, "Fe": -1.18, "Pb": -1.5}, "charges_of_unlike_sites_e": {"Zr1": 0.96, "Zr2": 1.25}, "mean_basin_volumes_Å3": {"Zr": 17.3, "Fe": 19.3, "Pb": 30.7}}, "ground_state": {"method": "r²SCAN", "program": "our DFT code", "energy_above_hull_meV_per_atom": 9, "magnetic_order": "ferromagnetic"}, "run_times": {"this_property": ["Our DFT code, r²SCAN single point with Bader charges (18 atoms, 324 k-points, spin-polarised): 71 s on 16 vCPUs (AMD EPYC)."]}}